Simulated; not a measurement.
{"formula": "TiCoBi", "space_group": "F-43m", "property": "second-order optical susceptibility", "method": {"name": "r²SCAN perturbation theory to third order, for the electrons at low frequency with the ions held", "program": "The DFT code, with our own scripts for the figures over directions", "known_error": "In our tests on CdTe, ZnGeP₂, GaAs and ZnO, whose gaps in r²SCAN are under 1.5 eV, the largest entries were 1.2, 1.2, 1.35 and 3.2 times those measured with infrared light (ZnO's by Zu et al., arXiv:2304.14532), and a smaller entry was far rougher."}, "notes": ["The response has local fields but no excitons, and keeps r²SCAN's own gap, which is about 1.0 eV on its k-mesh, though a mesh can miss the band edges.", "d is half of χ⁽²⁾, in Voigt's notation with x, y and z along a, b and c. Symmetry, and Kleinman's at low frequency, gives the entries that aren't listed, and all change sign in the inverted crystal.", "A powder's d is Kurtz and Perry's root mean square over orientations, which ignores phase matching. The largest d is a size, without its sign.", "A direction in square brackets is a lattice vector's.", "If spin–orbit coupling, which this response leaves out, makes the real gap narrower than r²SCAN's is without it, the electrons' response is probably larger, and if it closes or inverts the gap these values don't hold.", "The tests that give the known error had no compound of Bi.", "The remaining notes are on the crystal's structure and ground state.", "r²SCAN puts the magnetic metals Cr, Fe and Co too low in energy beside many of their compounds, so one that has been made can seem unstable, most of all where that element is among its competing phases."], "caution": "The crystal's structure or ground state is in some doubt; see the notes after the results.", "structure": {"cell": {"a": 5.987}, "sites": [["Ti", "4a", 0, 0, 0], ["Co", "4c", 0.25, 0.25, 0.25], ["Bi", "4b", 0.5, 0.5, 0.5]], "relaxed_in": "r²SCAN", "starting_structure": "a calculated one, made by putting other elements into a structure from the Materials Project or the Crystallography Open Database and relaxing it with the learned potential PET-OMat"}, "values": {"powder_d_pm_per_V": 14.4, "largest_d_with_pump_and_harmonic_polarised_alike_pm_per_V": 19.7, "light_polarised_for_that_d": "along [111]", "d_pm_per_V": {"d14": -17.0}, "refractive_index": 4.517, "miller_ratio_pm_per_V": 0.002}, "ground_state": {"method": "r²SCAN", "program": "dft", "energy_above_hull_meV_per_atom": 1, "magnetic_order": "none"}, "notes_on_the_results": {"notes": ["Miller's ratio is the powder's d over the cube of the mean linear susceptibility. The run bounds its own numerical error at 0.03 pm/V in an entry of d.", "The remaining notes are on the crystal's structure and ground state.", "Spin–orbit coupling narrows the gap in r²SCAN little, if at all. In our tests on such compounds of Pb, Bi or Po, that gap was typically 20 to 30% narrower than HSE06's, which may itself be too wide."]}, "run_times": {"this_property": ["r²SCAN DFPT Raman tensors and χ⁽²⁾ with their ground state (3 atoms, 6×6×6 k-mesh, 8×8×8 k-mesh for the density and further k-points of its own for the field's response): 27 s on 16 vCPUs (Intel Xeon)."]}}